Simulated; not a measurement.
{"formula": "SrCu4Sn", "space_group": "F-43m", "property": "Mössbauer parameters", "of": {"nucleus": "119Sn"}, "method": {"name": "r²SCAN", "program": "dft", "known_error": "In our tests its isomer shifts missed 27 measured ones by 0.12 mm/s on average, and its splittings were typically a quarter off, and too large for tin(II)."}, "notes": ["The parameters are for atoms at rest. Velocities are for the γ ray of 23.87 keV.", "The isomer shift is against CaSnO₃ or SnO₂, from the density at the nucleus by a straight line that is fitted to the measured shifts of 27 sites. How well it ranks similar crystals hasn't been tested.", "The values leave out spin–orbit coupling.", "The remaining notes are on the crystal's structure and ground state.", "In an intermetallic compound, boride, carbide or silicide of a transition metal, the gap in r²SCAN can be too wide as well as too narrow."], "structure": {"cell": {"a": 7.355}, "sites": [["Sr", "4a", 0, 0, 0], ["Cu", "16e", 0.6244, 0.6244, 0.6244], ["Sn", "4c", 0.25, 0.25, 0.25]], "relaxed_in": "r²SCAN", "starting_structure": "a calculated one from the Alexandria database"}, "values": {"sites": {"Sn": {"isomer_shift_mm_per_s": 1.84, "quadrupole_splitting_mm_per_s": 0}}}, "ground_state": {"method": "r²SCAN", "program": "dft", "energy_above_hull_meV_per_atom": 172, "magnetic_order": "none"}, "notes_on_the_results": {"notes": ["By Löwdin's projections, Sn's valence shell holds 1.37 s and 3.25 p electrons. These counts move charge from anions to cations, so they compare only between sites with like neighbours, and to about 0.03 electron. In a few test crystals an s electron was worth about +3.6 mm/s of shift, and a p electron −0.4."]}, "run_times": {"this_property": ["r²SCAN single point with electric field gradients (6 atoms, 7×7×7 k-mesh): 8 s on 4 vCPUs (Intel Xeon).", "r²SCAN single point (6 atoms, 7×7×7 k-mesh): 5 s on 4 vCPUs (Intel Xeon).", "Together these used 52 vCPU-seconds."]}}